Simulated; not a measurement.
{"formula": "CoNi4Ir", "space_group": "P-1", "property": "relaxed structure and formation energy", "method": {"name": "r²SCAN", "program": "dft", "known_error": "On magnetic metals in our tests, it missed measured formation enthalpies by 0.08 eV per atom and volumes by 2% on average. Its competing phases and elements may have used any of our builds. Put on one zero, their energies agreed within 0.13 meV per atom in nine of ten, but about one magnetic run in fifty ended in another state."}, "notes": ["A learned potential took the relaxation's first steps, and DFT finished it. No distortion of lower symmetry was looked for, except any that an order of spins or orbitals brings, so the crystal may be unstable against one.", "The values with spin–orbit coupling rest on a further run, with no atom moved and the spins started along c. All the others leave it out.", "The hull is built from a list of measured and predicted phases of these elements, in the same method. Most of those were relaxed by a learned potential and then loosely by DFT, which in a few left the potential's cell as it was.", "In our tests the cohesive energies of 22 transition metals missed by 0.4 eV per atom on average, and a compound carries its elements' errors in proportion.", "The states at the Fermi level are averaged over about 0.1 eV.", "A label such as Ni1 counts that element's sites, in the structure's order.", "The formation energy is relative to ferromagnetic fcc Co (lower in r²SCAN than its usual form), ferromagnetic fcc Ni and fcc Ir.", "Our list of phases has no other structure of this formula, so none was compared.", "r²SCAN puts the magnetic metals Cr, Fe and Co too low in energy beside many of their compounds, so one that has been made can seem unstable, most of all where that element is among its competing phases. In our tests, the formation energies of CoSb, Co₂P, Zr₂Co, HfCo₂, FeGe, FeSi and Cr₃Si lay about 0.1 to 0.2 eV per atom above measured ones, but those of Pt's alloys with Cr or Fe (CrPt₃, FePt, FePt₃ and Fe₃Pt) lay about as far below.", "The magnetic orders were compared without spin–orbit coupling, which is strong on Ir, and can change which is lowest.", "r²SCAN can give a metal moments that are too large, or that the real one lacks, and can choose the wrong order."], "structure": {"cell": {"a": 5.027, "b": 5.06, "c": 6.324, "alpha": 78.68, "beta": 78.64, "gamma": 60.3}, "sites": [["Co", "2i", 0.1356, 0.1414, 0.1721], ["Ni", "2i", 0.1388, 0.6328, 0.1663], ["Ni", "2i", 0.2461, 0.2524, 0.5002], ["Ni", "2i", 0.2481, 0.7522, 0.4958], ["Ni", "2i", 0.3544, 0.3683, 0.8327], ["Ir", "2i", 0.3598, 0.8657, 0.8304]], "relaxed_in": "r²SCAN", "before_relaxation": {"source": "a calculated one from the Alexandria database", "space_group": "P-1", "cell": {"a": 5.095, "b": 5.106, "c": 6.375, "alpha": 78.46, "beta": 78.43, "gamma": 60.09}, "sites": [["Co", "2i", 0.136, 0.1421, 0.1712], ["Ni", "2i", 0.1376, 0.6357, 0.1665], ["Ni", "2i", 0.2477, 0.2507, 0.4994], ["Ni", "2i", 0.2476, 0.7527, 0.4977], ["Ni", "2i", 0.3559, 0.3648, 0.8323], ["Ir", "2i", 0.3606, 0.8628, 0.8321]]}}, "values": {"formation_energy_eV_per_atom": 0.002, "energy_above_hull_meV_per_atom": 17, "cohesive_energy_eV_per_atom": 5.08, "band_gap_eV": 0.0, "states_at_fermi_level_per_eV_per_atom": 0.82, "unenhanced_sommerfeld_coefficient_mJ_per_K2_per_mol_of_atoms": 1.92, "density_g_per_cm3": 11.86, "volume_Å3_per_atom": 11.34, "magnetic_order": "ferromagnetic", "kind_of_order_is_decided_in_this_method": true, "net_moment_μB_per_formula_unit": 5.88, "formation_energy_with_spin_orbit_eV_per_atom": -0.001, "band_gap_with_spin_orbit_eV": 0.0, "states_at_fermi_level_with_spin_orbit_per_eV_per_atom": 0.84, "dimensions_of_bonding": 3, "is_polar": false, "nearest_neighbours_Å": {"Co–Ni": 2.48, "Ni–Ni": 2.48, "Ni–Ir": 2.51}, "neighbours": {"Co": "9 Ni at 2.48 to 2.58 Å and 3 Ir (1 at 2.51, 1 at 2.52 and 1 at 2.56 Å) [anticuboctahedron]", "Ni1": "6 Ni at 2.48 to 2.55 Å, 3 Co (1 at 2.49, 1 at 2.54 and 1 at 2.57 Å) and 3 Ir (2 at 2.53 and 1 at 2.55 Å) [anticuboctahedron]", "Ni2": "1 Co at 2.48 Å, 9 Ni at 2.49 to 2.57 Å and 2 Ir at 2.51 and 2.52 Å [cuboctahedron]", "Ni3": "2 Co at 2.48 and 2.50 Å, 9 Ni at 2.49 to 2.55 Å and 1 Ir at 2.53 Å [cuboctahedron]", "Ni4": "6 Ni at 2.48 to 2.55 Å, 3 Co (1 at 2.48, 1 at 2.55 and 1 at 2.58 Å) and 3 Ir (2 at 2.53 and 1 at 2.56 Å) [anticuboctahedron]", "Ir": "9 Ni at 2.51 to 2.56 Å and 3 Co (1 at 2.51, 1 at 2.52 and 1 at 2.56 Å) [anticuboctahedron]"}, "shortest_distances_of_other_pairs_Å": {"Ir–Ir": 3.56, "Co–Co": 3.6}, "lowest_mixture_of_other_formulas": [{"formula": "CoNi8", "space_group": "I4/mmm", "share_of_atoms": 0.429, "formation_energy_eV_per_atom": -0.007, "structure_is_from": "Alexandria"}, {"formula": "NiIr", "space_group": "I4_1/amd", "share_of_atoms": 0.333, "formation_energy_eV_per_atom": -0.021, "structure_is_from": "Alexandria"}, {"formula": "CoNi", "space_group": "Pmma", "share_of_atoms": 0.238, "formation_energy_eV_per_atom": -0.024, "structure_is_from": "our own calculations"}], "energy_above_that_mixture_meV_per_atom": 17}, "run_times": {"relaxation_and_ground_state": ["The learned potential PET-OMat, first guess at the structure, which DFT may not use (12 atoms): 7 s on 4 vCPUs (Intel Xeon).", "r²SCAN single point (12 atoms, 80 k-points, spin-polarised): 37 s on 4 vCPUs (Intel Xeon).", "r²SCAN single point, 55 runs: from 12 s (12 atoms, 360 k-points, light settings) to 2.5 min (24 atoms, 360 k-points, spin-polarised) on 16 vCPUs, summing to 51 min.", "r²SCAN relaxation, 4 runs (spin-polarised): from 63 s (12 atoms, 320 k-points, 6 steps) to 5.3 min (24 atoms, 192 k-points, 5 steps) on 16 vCPUs (Intel Xeon), summing to 10 min.", "r²SCAN relaxation (24 atoms, 160 k-points, spin-polarised, 7 steps): 38 min on 16 vCPUs (Intel Xeon).", "r²SCAN single point with band energies, 3 runs (12 atoms, 700 k-points, spin-polarised): from 93 s to 1.9 min (both of those: bands at 272 k-points) on 16 vCPUs (Intel Xeon), summing to 5.3 min.", "r²SCAN single point with density of states (12 atoms, 144 k-points, 1,152-point k-mesh for the density of states, spin-polarised): 40 s on 16 vCPUs (Intel Xeon).", "r²SCAN+SOC single point with density of states (12 atoms, 144 k-points, 1,152-point k-mesh for the density of states): 6.2 min on 16 vCPUs (Intel Xeon).", "Together these used 30 vCPU-hours."]}}